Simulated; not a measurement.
{"formula": "Sc10Si3As3", "space_group": "P-62m", "property": "optical response and colour of a metal", "method": {"name": "r²SCAN", "program": "dft", "known_error": "In our tests on 21 metals, its reflectance near 633 nm missed the measured one by 4 percentage points in the median, but by 19 to 28 in copper, TiN and AuAl₂, and in an earlier test by 38 in VN."}, "notes": ["The spectrum is that of independent particles, without local fields or spin–orbit coupling. The free electrons' damping isn't calculated, but taken as 0.1 eV. The transitions between bands are smeared by 0.1 eV, and their lifetimes, which would smooth peaks and dips, are left out.", "A reflectance is a flat surface's at normal incidence, and the colour is that of its mirror reflection in daylight. They and ε are means over polarisations. The film is free-standing and has that mean ε, and the sunlight is AM1.5G. The sphere is far smaller than the wavelength, and a value for a range is a mean over photon energy.", "The lowest plasmon is taken as the first energy at which ε₁ rises through zero with an ε₂ under 2, or under 5 if that zero is sharp. The strongest peak of energy loss can lie far higher. Over 8 eV ε₁ often grazes zero, so the plasmon can be many eV wide, and another zero could have counted. Its energy hasn't been tested against measurement."], "structure": {"cell": {"a": 7.894, "c": 5.781}, "sites": [["Sc", "3f", 0.2452, 0, 0], ["Sc", "3g", 0.7549, 0, 0.5], ["Sc", "4h", "1/3", "2/3", 0.2463], ["Si", "3f", 0.6107, 0, 0], ["As", "3g", 0.3895, 0, 0.5]], "relaxed_in": "r²SCAN", "starting_structure": "a calculated one from the Alexandria database"}, "values": {"unscreened_plasma_energy_of_free_electrons_eV": 2.29, "least_unscreened_plasma_energy_over_polarisations_eV": 2.17, "polarisation_of_plasmon_and_onset": "along c", "lowest_plasmon_eV": 16.24, "interband_onset_eV": null, "reflectance_percent": {"450 nm": 43, "550 nm": 43, "633 nm": 45, "650 nm": 45}, "permittivity_at_633_nm": {"ε1": 4.7, "ε2": 15}, "interband_ε2": {"0.5 eV": 41, "0.75 eV": 29, "1 eV": 20, "1.25 eV": 13, "1.5 eV": 19, "2 eV": 15, "3 eV": 12, "5 eV": 9.1}, "colour_CIELAB": {"L*": 72, "a*": 1, "b*": 1, "C*": 1}, "sunlight_absorbed_by_an_opaque_piece_percent": 53, "daylight_through_a_10_nm_film_percent": 31, "width_of_hyperbolic_range_eV": 0.0, "absorption_of_a_small_sphere_in_water_um2_per_um3": {"400 to 700 nm": 15, "700 to 1350 nm": 6.2}, "mean_interband_ε2_from_800_to_2500_nm": 23}, "ground_state": {"method": "r²SCAN", "program": "dft", "energy_above_hull_meV_per_atom": 0, "magnetic_order": "none"}, "notes_on_the_results": {"notes": ["The free electrons' plasma energy is 2.29 eV (2.2 across c and 2.5 along c). The plasmon is given for light polarised along c, where the crystal conducts best. That polarisation's ε₁ first rises through zero at 0.59 eV, but with an ε₂ of 15 that is too damped to count as a plasmon. The lowest zero that is sharp, or has little loss, is the plasmon at 16.24 eV.", "Up to 8 eV, the mean ε₂ of the transitions between bands has a local peak of 18 at 1.6 eV. For light polarised along c, the ε₂ of the transitions between bands is already over 1 at 0.3 eV, the lowest energy that is looked at, so no onset is given. A clear window, in which it stays under 1 just above the plasmon, is looked for only where the plasmon lies under 5 eV.", "The absorption of a small sphere of it in water has no strong, clear peak between 0.5 and 5 eV, but rises to 47 μm² per μm³ by 5 eV. The sphere's plasmon needs ε₁ near −3.5 and a small ε₂.", "From 3.29 eV to 4.00 eV, ε₁ is negative for one polarisation and positive for another, and that is the widest of several such stretches. But to count as hyperbolic it has to be larger in size than ε₂ in both, and no such range is 0.05 eV wide. Within that stretch it comes nearest at 3.64 eV, where ε is 4.1 + 9.6i across c and −3.0 + 11i along c."]}, "run_times": {"this_property": ["r²SCAN single point with independent-particle optics (16 atoms, 288 k-points, 225 bands, k·p interpolation between the k-points): 3.1 min on 4 vCPUs (AMD EPYC)."]}}